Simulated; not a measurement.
{"formula": "Ag2HgGeTe3Se", "space_group": "Cm", "property": "electronic permittivity and Born charges", "method": {"name": "HSE06 perturbation theory, with the ions held, on the structure from r²SCAN+rVV10", "program": "dft", "known_error": "In our tests of HSE06 on 19 crystals without moments, the electronic permittivity was typically 2% from the measured one, and at worst 35% too low."}, "notes": ["The structure's stability wasn't tested in HSE06.", "The remaining notes are on the crystal's structure and ground state.", "The ground state's two gaps alone don't show whether spin–orbit coupling has inverted the bands.", "r²SCAN+rVV10 puts Cu's and Ag's filled d levels too high, so such a compound's gap is typically 0.6 to 1.1 eV too narrow, and can close.", "With spin–orbit coupling a gap in r²SCAN+rVV10 is usually too narrow, unless the bands are inverted, so it needn't be nearer the real one than the gap without."], "caution": "Some of these results are doubtful; see the notes after them.", "values": {"electronic_permittivity": null, "refractive_index": null, "principal_refractive_indices": null, "birefringence": null, "reflectance_below_the_gap": null, "electronic_polarisability_Å3_per_formula_unit": null, "electronic_permittivity_tensor": null, "born_charges_e": null}, "structure": {"cell": {"a": 8.814, "b": 8.83, "c": 7.515, "beta": 125.11}, "sites": [["Ag", "4b", 0, 0.2282, 0], ["Hg", "2a", 0.5667, 0, 0.4969], ["Ge", "2a", 0.0344, 0, 0.4705], ["Te", "2a", 0.6693, 0, 0.2061], ["Te", "4b", 0.1261, 0.2315, 0.7309], ["Se", "2a", 0.1574, 0, 0.2616]], "relaxed_in": "r²SCAN+rVV10", "starting_structure": "a calculated one from the Open Quantum Materials Database"}, "ground_state": {"method": "r²SCAN+rVV10", "program": "dft", "energy_above_hull_meV_per_atom": 27, "magnetic_order": "none"}, "notes_on_the_results": {"notes": ["The numbers that follow are only as calculated, and are too unsure to count as results. The response to a field didn't converge with the k-points of our usual mesh, and no finer one was run.", "Electronic permittivity ε∞, with the ions held: 10.29 along b, and from 8.50 to 9.23 in the plane of a and c, with a mean of 9.34. Well below the gap and above the vibrations, the mean gives a refractive index of 3.056, and the birefringence is 0.291.", "Born charges in e, as means over directions: Ag +1.15, Hg +2.82 (principal values +1.90, +3.07 and +3.49), Ge +2.48 (principal values +2.21, +2.52 and +2.71), Te1 −1.71 (principal values −2.25, −1.65 and −1.22), Te2 −1.77 (principal values −2.87, −1.45 and −1.00), Se −2.35 (principal values −3.41, −1.93 and −1.70).", "Where the gap without exact exchange is narrow or closed, as it is here, HSE06's electronic permittivity can be far off.", "Spin–orbit coupling more than halves the gap in r²SCAN+rVV10, so these values, which leave it out, may be far off.", "The remaining notes are on the crystal's structure and ground state.", "The crystal's relaxation moved far from the starting structure."]}, "run_times": {"this_property": ["HSE06 single point (8 atoms, 32 k-points): 21 s on 16 vCPUs (AMD EPYC).", "HSE06 DFPT permittivity and Born charges with their ground state (8 atoms, 32 k-points): 23 min on 16 vCPUs (AMD EPYC).", "Together these used 6.2 vCPU-hours."]}}